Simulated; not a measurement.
{"formula": "Sc8CuAg2", "space_group": "C2/m", "property": "orbital make-up of the electronic states", "method": {"name": "r²SCAN, with Löwdin's projections of the states", "program": "our DFT code", "known_error": "In our tests on 61 crystals, our DFT code and VASP agreed within 0.05 eV on a centre and 1 point on a share nine times in ten, but another choice of orbitals often changes a share by 10 to 60% of itself, and typically moves a centre by 0.1 eV, or by 0.3 for an early metal's d and 0.7 for a metal's p."}, "notes": ["Our DFT code projects the states on free atoms' orbitals, made orthogonal by Löwdin's method, and our own script averages over energy, so counts and shares are approximate.", "A shell's centre is the mean energy of the middle 80% of its filled states, over all its element's atoms, and its marks are the means around their 10% and 90% points. Its count includes its share of the bonds, so a formally empty shell has one too.", "Energies are from the Fermi level, and states are counted down to −12 eV, or −17 for Sc 3d. A shell may have gaps between its marks, so its centre is a mean and needn't be a level. Weight in a distant band can pull a mark far out, and the centre too.", "Densities of states are of both spins, and are converged to about 5%, except beside narrow peaks and in dips. Those at the Fermi level are averaged over about 0.1 eV, so beside a steep edge they take in its tail.", "The rest of the states lies in shells that aren't named, such as most elements' outer s, or in no orbital, as between the atoms. Most metals' empty p shells aren't projected on, so their neighbours' counts and shares take in part of that weight.", "The d shell of Sc is wide enough to take in part of the neighbours' states, so its weight in the filled states and at the Fermi level can be too high."], "caution": "The crystal's structure or ground state is in some doubt; see the notes after the results.", "structure": {"cell": {"a": 16.148, "b": 4.861, "c": 6.383, "beta": 107.82}, "sites": [["Sc", "4i", 0.0925, 0, 0.4443], ["Sc", "4i", 0.1619, 0, 0.9669], ["Sc", "4i", 0.3026, 0, 0.7018], ["Sc", "4i", 0.4742, 0, 0.2159], ["Cu", "2a", 0, 0, 0], ["Ag", "4i", 0.3164, 0, 0.2901]], "relaxed_in": "r²SCAN", "starting_structure": "a calculated one from the Alexandria database"}, "values": {"filled_shells": {"Sc 3d": {"electrons_per_atom": 1.9, "centre_eV": -1.09, "lower_mark_eV": -3.7, "upper_mark_eV": -0.2}, "Cu 3d": {"electrons_per_atom": 9.7, "centre_eV": -3.32, "lower_mark_eV": -3.5, "upper_mark_eV": -3.1}, "Ag 4d": {"electrons_per_atom": 9.7, "centre_eV": -5.45, "lower_mark_eV": -5.6, "upper_mark_eV": -5.3}}, "states_at_the_fermi_level_per_eV_per_atom": 0.73, "mean_states_per_eV_per_atom_in_ranges_from_the_fermi_level": {"−1.5 to 0 eV": 0.89, "−0.3 to 0 eV": 1.07, "0 to 0.3 eV": 0.59, "0 to 1.5 eV": 1.31}, "shares_at_the_fermi_level_percent": {"Sc 3d": 77, "Cu 3d": 3, "Ag 4d": 1, "the rest": 18}, "states_at_the_fermi_level_per_eV_per_atom_of_its_element": {"Sc 3d": 0.78, "Cu 3d": 0.24, "Ag 4d": 0.049}}, "ground_state": {"method": "r²SCAN", "program": "our DFT code", "energy_above_hull_meV_per_atom": 40, "magnetic_order": "antiferromagnetic"}, "notes_on_the_results": {"notes": ["Within 1.5 eV of the Fermi level the density of states, per eV and atom and averaged over about 0.1 eV, is highest (1.94) at +0.90 eV. Within 1.5 eV of the Fermi level it is lowest (0.42) at the lower end of that range.", "The remaining notes are on the crystal's structure and ground state.", "DFT often gives a metal weak moments that the real one lacks, so this one's may not be real."]}, "run_times": {"this_property": ["Our DFT code, r²SCAN single point with density of states (22 atoms, 126 k-points, 770-point k-mesh for the density of states, spin-polarised): 3.3 min on 16 vCPUs (AMD EPYC)."]}}